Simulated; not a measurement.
{"formula": "LiBaErS3", "space_group": "Cmcm", "property": "relaxed structure and formation energy", "method": {"name": "r²SCAN", "program": "our DFT code", "known_error": "On compounds of trivalent lanthanides with 4f in the core in our tests, it missed measured volumes by 1.5% and five formation enthalpies by 0.1 eV per atom on average. Its competing phases and elements may have used any of our builds. Put on one zero, their energies agreed within 0.13 meV per atom in nine of ten, but about one magnetic run in fifty ended in another state."}, "notes": ["A learned potential took the relaxation's first steps, and DFT finished it. No distortion of lower symmetry was looked for, except any that an order of spins or orbitals brings, so the crystal may be unstable against one.", "The hull is built from a list of measured and predicted phases of these elements, in the same method. Most of those were relaxed by a learned potential and then loosely by DFT, which in a few left the potential's cell as it was.", "A label such as S1 counts that element's sites, in the structure's order.", "Er is calculated as trivalent, with its 4f electrons held in the core, so their moment and levels are left out. Its PAW file is pslibrary's, regenerated with an added f projector that was set by agreement with VASP.", "Holding 4f in the core leaves false steps in formation energy from one lanthanide to the next. The energy above the hull mostly cancels these steps. A frozen 4f shell overstates the lanthanides' contraction. In our r²SCAN tests against measured cells, insulators' volumes were typically 2% too large with Pr or Nd and 1 to 2% too small with Dy to Tm, against 0.5% too large with Y, La or Lu.", "The gap in r²SCAN is usually too narrow, but the 4f levels that are left out, above all Pr's and Tb's, can really lie inside a wide gap, and make the real one narrower still."], "values": {"formation_energy_eV_per_atom": -2.26, "energy_above_hull_meV_per_atom": 0, "band_gap_eV": 2.22, "gap_is_direct": false, "least_direct_gap_eV": 2.39, "density_g_per_cm3": 4.84, "volume_Å3_per_atom": 23.29, "magnetic_order_without_4f_moments": "none", "dimensions_of_bonding": 3, "is_polar": false, "nearest_neighbours_Å": {"Li–S": 2.37, "Er–S": 2.7, "Ba–S": 3.16}, "neighbours": {"Li": "4 S (2 at 2.37 and 2 at 2.40 Å) [LiS₄ tetrahedron, angles 108 to 116°]", "Ba": "8 S (2 at 3.16, 4 at 3.29 and 2 at 3.51 Å)", "Er": "6 S (2 at 2.70 and 4 at 2.75 Å) [ErS₆ octahedron, angles 85 to 95°]", "S1": "2 Li at 2.40 Å (116° apart), 2 Er at 2.70 Å and 2 Ba at 3.16 Å", "S2": "1 Li at 2.37 Å, 2 Er at 2.75 Å and 3 Ba (2 at 3.29 and 1 at 3.51 Å)"}, "shortest_distances_of_other_pairs_Å": {"Li–Er": 3.28, "Li–Ba": 3.66}, "lowest_mixture_of_other_formulas": [{"formula": "BaEr2S4", "space_group": "Pnma", "share_of_atoms": 0.583, "formation_energy_eV_per_atom": -2.49, "structure_is_from": "the Materials Project"}, {"formula": "Li2S", "space_group": "Fm-3m", "share_of_atoms": 0.25, "formation_energy_eV_per_atom": -1.511, "structure_is_from": "the Materials Project"}, {"formula": "BaS", "space_group": "Fm-3m", "share_of_atoms": 0.167, "formation_energy_eV_per_atom": -2.428, "structure_is_from": "the Materials Project"}], "energy_above_that_mixture_meV_per_atom": -26}, "structure": {"cell": {"a": 4.064, "b": 13.492, "c": 10.196}, "sites": [["Li", "4c", 0, 0.4704, 0.25], ["Ba", "4c", 0, 0.7445, 0.25], ["Er", "4a", 0, 0, 0], ["S", "4c", 0, 0.0649, 0.25], ["S", "8f", 0, 0.3706, 0.0591]], "relaxed_in": "r²SCAN", "before_relaxation": {"source": "a calculated one, made by putting other elements into a structure from the Materials Project or the Crystallography Open Database and relaxing it with the learned potential PET-OMat", "space_group": "Cmcm", "cell": {"a": 4.067, "b": 13.65, "c": 10.253}, "sites": [["Li", "4c", 0, 0.471, 0.25], ["Ba", "4c", 0, 0.7442, 0.25], ["Er", "4a", 0, 0, 0], ["S", "4c", 0, 0.0651, 0.25], ["S", "8f", 0, 0.3716, 0.0595]]}}, "notes_on_the_results": {"notes": ["Through its 4 S, Li shares edges with 3 Ba and 4 Er, and corners with 2 Li (Li–S–Li 116°) and 4 Ba. Through its 8 S, Ba shares faces with 2 Ba, edges with 3 Li, 4 Ba and 6 Er, and corners with 4 Li and 4 Er. Through its 6 S, Er shares edges with 4 Li, 6 Ba and 2 Er, and corners with 4 Ba and 2 Er (Er–S–Er 142°).", "The formation energy is relative to bcc Li, bcc Ba, hcp Er (taken without spin, though weak 5d moments would lower that metal by about 20 meV per atom in r²SCAN with 4f frozen) and orthorhombic S₈.", "Another structure of this formula, one from OQMD in space group Pnma, is level with the crystal, and has nearly the same volume.", "No moments survive from a start with parallel spins.", "The band gap is indirect, from Γ to the zone-boundary point k = (0, 1, 0). The least direct gap lies at the zone-boundary point k = (0, 1, 0). Here k is in the reciprocal axes of the conventional cell."]}, "run_times": {"relaxation_and_ground_state": ["The learned potential PET-OMat, first guess at the structure, which DFT may not use (12 atoms): 9 s on 4 vCPUs (Intel Xeon).", "Our DFT code, r²SCAN single point, 2 runs (12 atoms): 16 s (144 k-points) and 22 s (48 k-points, spin-polarised) on 4 vCPUs (Intel Xeon).", "Our DFT code, r²SCAN relaxation (12 atoms, 48 k-points, 5 steps): 28 s on 4 vCPUs (Intel Xeon).", "Our DFT code, r²SCAN single point with band energies (12 atoms, 48 k-points, bands at 66 k-points): 15 s on 16 vCPUs (Intel Xeon).", "Our DFT code, r²SCAN single point with band energies (12 atoms, 48 k-points, bands at 22 k-points): 16 s on 4 vCPUs (Intel Xeon).", "Together these used 10 vCPU-minutes."]}}